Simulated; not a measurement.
{"formula": "CaTiIr2Ga", "space_group": "I-4m2", "property": "optical response and colour of a metal", "method": {"name": "r²SCAN", "program": "dft", "known_error": "In our tests on 21 metals, its reflectance near 633 nm missed the measured one by 4 percentage points in the median, but by 19 to 28 in copper, TiN and AuAl₂, and in an earlier test by 38 in VN."}, "notes": ["The spectrum is that of independent particles, without local fields or spin–orbit coupling. The free electrons' damping isn't calculated, but taken as 0.1 eV. The transitions between bands are smeared by 0.1 eV, and their lifetimes, which would smooth peaks and dips, are left out.", "A reflectance is a flat surface's at normal incidence, and the colour is that of its mirror reflection in daylight. They and ε are means over polarisations. The film is free-standing and has that mean ε, and the sunlight is AM1.5G. The sphere is far smaller than the wavelength, and a value for a range is a mean over photon energy. The dip is the lowest clear local minimum from 390 to 750 nm, and its place is only rough.", "The lowest plasmon is taken as the first energy at which ε₁ rises through zero with an ε₂ under 2, or under 5 if that zero is sharp. The strongest peak of energy loss can lie far higher. Over 8 eV ε₁ often grazes zero, so the plasmon can be many eV wide, and another zero could have counted. Its energy hasn't been tested against measurement."], "values": {"unscreened_plasma_energy_of_free_electrons_eV": 3.27, "least_unscreened_plasma_energy_over_polarisations_eV": 3.12, "polarisation_of_plasmon_and_onset": "none, as they are those of the mean ε", "lowest_plasmon_eV": 14.3, "interband_onset_eV": null, "reflectance_percent": {"450 nm": 53, "550 nm": 48, "633 nm": 47, "650 nm": 49}, "permittivity_at_633_nm": {"ε1": 6.3, "ε2": 17}, "dip_in_reflectance": {"wavelength_nm": 410, "reflectance_percent": 43}, "interband_ε2": {"0.5 eV": 48, "0.75 eV": 32, "1 eV": 29, "1.25 eV": 24, "1.5 eV": 15, "2 eV": 17, "3 eV": 13, "5 eV": 8.4}, "colour_CIELAB": {"L*": 75, "a*": 0, "b*": -3, "C*": 3}, "sunlight_absorbed_by_an_opaque_piece_percent": 48, "daylight_through_a_10_nm_film_percent": 23, "width_of_hyperbolic_range_eV": 0.0, "absorption_of_a_small_sphere_in_water_um2_per_um3": {"400 to 700 nm": 13, "700 to 1350 nm": 5.9}, "mean_interband_ε2_from_800_to_2500_nm": 28}, "structure": {"cell": {"a": 4.085, "c": 11.143}, "sites": [["Ca", "2a", 0, 0, 0], ["Ti", "2c", 0, 0.5, 0.25], ["Ir", "4e", 0, 0, 0.3858], ["Ga", "2d", 0, 0.5, 0.75]], "relaxed_in": "r²SCAN", "starting_structure": "a calculated one from the Alexandria database"}, "ground_state": {"method": "r²SCAN", "program": "dft", "energy_above_hull_meV_per_atom": 52, "magnetic_order": "none"}, "notes_on_the_results": {"notes": ["The free electrons' plasma energy is 3.27 eV (3.3 across c and 3.1 along c). The mean ε₁ first rises through zero at 0.78 eV, but with an ε₂ of 34 that is too damped to count as a plasmon. The lowest zero that is sharp, or has little loss, is the plasmon at 14.30 eV.", "Up to 8 eV, the mean ε₂ of the transitions between bands has local peaks of 23 at 2.5 eV and 17 at 3.6 eV. It is already over 1 at 0.3 eV, the lowest energy that is looked at, so no onset is given. A clear window, in which it stays under 1 just above the plasmon, is looked for only where the plasmon lies under 5 eV.", "At 633 nm, depending on the polarisation, it reflects 46% across c and 50% along c, a contrast of 5 points by the unrounded values.", "Between 0.5 and 5 eV, a small sphere of it in water absorbs with its most prominent peak at 1.50 eV, where its cross-section for each volume is 8.2 μm² per μm³ and ε is 0.52 + 15i for the polarisation that absorbs most. By 5 eV that cross-section has risen further, to 62. The sphere's plasmon needs ε₁ near −3.5 and a small ε₂.", "From 3.21 eV to 3.79 eV, ε₁ is negative for one polarisation and positive for another, and that is the widest of several such stretches. But to count as hyperbolic it has to be larger in size than ε₂ in both, and no such range is 0.05 eV wide. Within that stretch it comes nearest at 3.60 eV, where ε is 4.3 + 15i across c and −5.0 + 18i along c."]}, "run_times": {"this_property": ["r²SCAN single point with independent-particle optics (5 atoms, 800 k-points, 400-point k-mesh for the optics, 84 bands, k·p interpolation between the k-points): 54 s on 4 vCPUs (AMD EPYC)."]}}